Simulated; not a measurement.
{"material": "Nb(110) on NbC(110) (rock salt structure)", "family": "metal films on ceramics with which they would react", "design": {"metal": "Nb(110)", "substrate": "NbC(110)"}, "interface": "Nb(110) on NbC(110) (rock salt structure)", "metal_structure": "bcc", "model": "A clean film on a clean face, at 0 K. It is strained to a common cell with at least six of its atoms to a layer, and never to a smaller one or a multiple of that, even where the two lattices match, so it usually meets the face at many different sites. The work of adhesion is the work to part them, or twice the metal's surface energy if that is less. The contact angle follows from it by the Young–Dupré equation.", "method": "r²SCAN+rVV10 with PAW at 450 eV, in the DFT code. The learned potential PET-MAD searched for the face's reconstruction and the film's placing, and DFT relaxed the lowest that it found, with the ceramic's lower half held and the film's outer layers rigid. There is no dipole correction. Each material's crystal and surface energy, and an insulator's band edges, were calculated once beforehand, and aren't among this design's timed runs.", "check_against_measurements": {"summary": "This method failed its check. On 45 pairs that would react, changes in the work of adhesion were 1.3 J/m² from those of liquid drops, mostly read at second hand, where 0.45 was allowed and predicting none gives 0.94. Under half of the large changes had the right sign. The drops' works were divided by 0.78, for temperature. A real drop lies on the products of its reaction, while this film lies on the unreacted crystal. The angle was not scored, and the height and any barrier are unchecked.", "properties": {}}, "work_of_adhesion_J_per_m2": 4.95, "work_to_part_J_per_m2": 4.95, "work_to_part_before_sides_relax_J_per_m2": 6.02, "work_to_part_by_PET_MAD_J_per_m2": 4.59, "given_back_as_sides_relax_J_per_m2": {"film": 0.63, "ceramic": 0.44}, "contact_angle_degrees": 5, "metal_surface_energy_J_per_m2": 2.48, "ceramic_surface_energy_mean_of_both_faces_J_per_m2": 3.48, "first_layer_above_highest_ceramic_atom_angstrom": 1.63, "first_layer_to_nearest_ceramic_atom": {"Nb–Nb": {"least_angstrom": 2.65, "mean_angstrom": 2.86, "film_atoms": 11, "film_atoms_near_the_least": 7, "near_means_within_angstrom": 0.35}, "Nb–C": {"least_angstrom": 2.09, "mean_angstrom": 2.43, "film_atoms": 11, "film_atoms_near_the_least": 7, "near_means_within_angstrom": 0.35}}, "in_the_top_angstrom_of_a_cell_of_the_bare_face": "1 C and 1 Nb", "area_angstrom2": 85.0, "film_principal_strains": [0.003, 0.003], "angle_as_laid_between_film_shortest_in_plane_bond_and_face_shortest_repeat_degrees": 25.2, "k_mesh": [5, 2, 1], "structure_relaxed_by_PET_MAD": {"cell_angstrom": [[3.165, 4.475, 0.0], [-12.658, 8.951, 0.0], [0.0, 0.0, 28.083]], "elements": ["Nb", "Nb", "Nb", "Nb", "Nb", "Nb", "C", "C", "C", "C", "C", "C", "Nb", "Nb", "Nb", "Nb", "Nb", "Nb", "C", "C", "C", "C", "C", "C", "Nb", "Nb", "Nb", "Nb", "Nb", "Nb", "C", "C", "C", "C", "C", "C", "Nb", "Nb", "Nb", "Nb", "Nb", "Nb", "C", "C", "C", "C", "C", "C", "Nb", "Nb", "Nb", "Nb", "Nb", "Nb", "C", "C", "C", "C", "C", "C", "Nb", "Nb", "Nb", "Nb", "Nb", "Nb", "C", "C", "C", "C", "C", "C", "Nb", "Nb", "Nb", "Nb", "Nb", "Nb", "Nb", "Nb", "Nb", "Nb", "Nb", "Nb", "Nb", "Nb", "Nb", "Nb", "Nb", "Nb", "Nb", "Nb", "Nb", "Nb", "Nb", "Nb", "Nb", "Nb", "Nb", "Nb", "Nb", "Nb", "Nb", "Nb", "Nb", "Nb", "Nb", "Nb", "Nb", "Nb", "Nb", "Nb", "Nb", "Nb", "Nb", "Nb"], "positions_angstrom": [[-7.911, 11.188, 5.678], [-4.747, 6.713, 5.678], [-7.911, 6.713, 5.678], [-1.582, 6.713, 5.678], [1.582, 2.238, 5.678], [-1.582, 2.238, 5.678], [-7.911, 8.951, 5.5], [-4.747, 4.476, 5.5], [-4.747, 8.951, 5.5], [-1.582, 4.476, 5.5], [-11.076, 8.951, 5.5], [1.582, 4.476, 5.5], [-9.494, 8.951, 6.98], [-6.329, 4.476, 6.98], [-6.329, 8.951, 6.98], [-3.165, 4.476, 6.98], [-0.0, 0.0, 6.98], [-0.0, 4.476, 6.98], [-9.493, 11.188, 7.043], [-6.329, 6.713, 7.043], [-9.493, 6.713, 7.043], [-3.164, 6.713, 7.043], [0.0, 2.238, 7.043], [-3.164, 2.238, 7.043], [-7.911, 11.188, 8.652], [-4.747, 6.713, 8.652], [-7.911, 6.713, 8.652], [-1.582, 6.713, 8.652], [1.582, 2.238, 8.652], [-1.582, 2.238, 8.652], [-7.911, 8.951, 8.652], [-4.747, 4.475, 8.652], [-4.747, 8.951, 8.652], [-1.582, 4.475, 8.652], [-11.076, 8.951, 8.652], [1.582, 4.475, 8.652], [-9.496, 8.945, 10.206], [-6.326, 4.482, 10.231], [-6.327, 8.954, 10.234], [-3.161, 4.505, 10.22], [-0.008, -0.002, 10.19], [-0.007, 4.466, 10.203], [-9.503, 11.18, 10.265], [-6.32, 6.718, 10.272], [-9.521, 6.706, 10.249], [-3.129, 6.728, 10.255], [-0.004, 2.232, 10.234], [-3.154, 2.243, 10.276], [-7.927, 11.158, 11.898], [-4.679, 6.754, 11.882], [-7.948, 6.707, 11.849], [-1.556, 6.755, 11.931], [1.533, 2.228, 11.919], [-1.557, 2.222, 11.886], [-7.961, 8.931, 11.825], [-4.676, 4.51, 11.844], [-4.739, 8.966, 11.863], [-1.557, 4.481, 11.78], [-11.11, 8.932, 11.774], [1.544, 4.462, 11.791], [-9.585, 8.918, 13.228], [-6.261, 4.58, 13.254], [-6.382, 8.913, 13.256], [-3.043, 4.499, 13.284], [-0.036, -0.074, 13.197], [-0.024, 4.486, 13.279], [-9.637, 11.153, 13.513], [-6.318, 6.748, 13.354], [-9.551, 6.688, 13.84], [-3.125, 6.808, 13.798], [0.079, 2.141, 13.667], [-3.068, 2.243, 13.482], [-8.213, 13.975, 15.531], [-8.296, 11.134, 15.103], [-5.563, 12.636, 15.651], [-11.022, 15.274, 15.054], [-11.18, 12.176, 15.289], [-13.954, 15.961, 15.083], [-14.002, 13.363, 15.804], [-16.384, 17.249, 15.745], [-13.566, 18.93, 15.599], [-18.584, 18.725, 15.766], [-15.915, 20.202, 15.436], [-6.887, 14.726, 17.78], [-7.234, 11.861, 17.89], [-7.514, 8.972, 17.974], [-9.521, 15.869, 17.797], [-9.788, 13.062, 17.775], [-12.212, 16.982, 17.878], [-12.38, 14.191, 17.823], [-14.785, 18.194, 17.956], [-15.04, 15.343, 17.908], [-17.319, 19.517, 17.986], [-17.629, 16.568, 17.97], [-8.398, 13.807, 20.252], [-8.685, 10.959, 20.252], [-5.809, 12.587, 20.252], [-10.987, 15.028, 20.252], [-11.275, 12.18, 20.252], [-13.576, 16.248, 20.252], [-13.864, 13.4, 20.252], [-16.165, 17.469, 20.252], [-13.288, 19.096, 20.252], [-18.754, 18.69, 20.252], [-15.878, 20.317, 20.252], [-6.959, 14.621, 22.583], [-7.247, 11.773, 22.583], [-7.535, 8.925, 22.583], [-9.548, 15.842, 22.583], [-9.836, 12.994, 22.583], [-12.138, 17.062, 22.583], [-12.425, 14.214, 22.583], [-14.727, 18.283, 22.583], [-15.014, 15.435, 22.583], [-17.316, 19.503, 22.583], [-17.604, 16.655, 22.583]]}, "structure_relaxed_by_DFT": {"cell_angstrom": [[3.165, 4.475, 0.0], [-12.658, 8.951, 0.0], [0.0, 0.0, 28.083]], "elements": ["Nb", "Nb", "Nb", "Nb", "Nb", "Nb", "C", "C", "C", "C", "C", "C", "Nb", "Nb", "Nb", "Nb", "Nb", "Nb", "C", "C", "C", "C", "C", "C", "Nb", "Nb", "Nb", "Nb", "Nb", "Nb", "C", "C", "C", "C", "C", "C", "Nb", "Nb", "Nb", "Nb", "Nb", "Nb", "C", "C", "C", "C", "C", "C", "Nb", "Nb", "Nb", "Nb", "Nb", "Nb", "C", "C", "C", "C", "C", "C", "Nb", "Nb", "Nb", "Nb", "Nb", "Nb", "C", "C", "C", "C", "C", "C", "Nb", "Nb", "Nb", "Nb", "Nb", "Nb", "Nb", "Nb", "Nb", "Nb", "Nb", "Nb", "Nb", "Nb", "Nb", "Nb", "Nb", "Nb", "Nb", "Nb", "Nb", "Nb", "Nb", "Nb", "Nb", "Nb", "Nb", "Nb", "Nb", "Nb", "Nb", "Nb", "Nb", "Nb", "Nb", "Nb", "Nb", "Nb", "Nb", "Nb", "Nb", "Nb", "Nb", "Nb"], "positions_angstrom": [[-7.911, 11.188, 5.678], [-4.747, 6.713, 5.678], [-7.911, 6.713, 5.678], [-1.582, 6.713, 5.678], [1.582, 2.238, 5.678], [-1.582, 2.238, 5.678], [-7.911, 8.951, 5.5], [-4.747, 4.476, 5.5], [-4.747, 8.951, 5.5], [-1.582, 4.476, 5.5], [-11.076, 8.951, 5.5], [1.582, 4.476, 5.5], [-9.494, 8.951, 6.98], [-6.329, 4.476, 6.98], [-6.329, 8.951, 6.98], [-3.165, 4.476, 6.98], [-0.0, 0.0, 6.98], [-0.0, 4.476, 6.98], [-9.493, 11.188, 7.043], [-6.329, 6.713, 7.043], [-9.493, 6.713, 7.043], [-3.164, 6.713, 7.043], [0.0, 2.238, 7.043], [-3.164, 2.238, 7.043], [-7.911, 11.188, 8.652], [-4.747, 6.713, 8.652], [-7.911, 6.713, 8.652], [-1.582, 6.713, 8.652], [1.582, 2.238, 8.652], [-1.582, 2.238, 8.652], [-7.911, 8.951, 8.652], [-4.747, 4.475, 8.652], [-4.747, 8.951, 8.652], [-1.582, 4.475, 8.652], [-11.076, 8.951, 8.652], [1.582, 4.475, 8.652], [-9.499, 8.935, 10.229], [-6.322, 4.47, 10.252], [-6.336, 8.948, 10.262], [-3.15, 4.501, 10.252], [-0.0, -0.001, 10.212], [-0.004, 4.455, 10.228], [-9.503, 11.176, 10.241], [-6.326, 6.715, 10.259], [-9.516, 6.699, 10.24], [-3.141, 6.725, 10.244], [-0.001, 2.226, 10.221], [-3.151, 2.24, 10.252], [-7.952, 11.148, 11.875], [-4.647, 6.744, 11.909], [-7.938, 6.712, 11.849], [-1.521, 6.754, 11.912], [1.533, 2.224, 11.904], [-1.564, 2.207, 11.866], [-7.96, 8.94, 11.806], [-4.673, 4.504, 11.824], [-4.735, 8.964, 11.841], [-1.54, 4.479, 11.786], [-11.118, 8.918, 11.772], [1.552, 4.455, 11.78], [-9.588, 8.902, 13.205], [-6.258, 4.591, 13.232], [-6.38, 8.908, 13.228], [-3.035, 4.49, 13.26], [-0.04, -0.09, 13.207], [-0.016, 4.479, 13.266], [-9.659, 11.136, 13.542], [-6.318, 6.747, 13.35], [-9.584, 6.697, 13.808], [-3.114, 6.812, 13.782], [0.109, 2.13, 13.695], [-3.068, 2.235, 13.455], [-8.112, 14.099, 15.433], [-8.293, 11.167, 15.126], [-5.531, 12.635, 15.594], [-11.022, 15.312, 15.033], [-11.184, 12.271, 15.318], [-13.954, 15.972, 15.061], [-14.049, 13.389, 15.855], [-16.406, 17.249, 15.68], [-13.576, 18.927, 15.548], [-18.567, 18.753, 15.684], [-15.906, 20.214, 15.45], [-6.861, 14.752, 17.739], [-7.22, 11.889, 17.837], [-7.502, 9.005, 17.9], [-9.501, 15.874, 17.757], [-9.756, 13.078, 17.741], [-12.219, 16.996, 17.856], [-12.355, 14.189, 17.81], [-14.79, 18.21, 17.901], [-15.043, 15.378, 17.877], [-17.308, 19.532, 17.926], [-17.654, 16.588, 17.906], [-8.384, 13.824, 20.156], [-8.672, 10.977, 20.156], [-5.795, 12.604, 20.156], [-10.974, 15.045, 20.156], [-11.261, 12.197, 20.156], [-13.563, 16.266, 20.156], [-13.85, 13.418, 20.156], [-16.152, 17.486, 20.156], [-13.275, 19.114, 20.156], [-18.741, 18.707, 20.156], [-15.864, 20.334, 20.156], [-6.946, 14.638, 22.486], [-7.234, 11.79, 22.486], [-7.521, 8.942, 22.486], [-9.535, 15.859, 22.486], [-9.823, 13.011, 22.486], [-12.124, 17.079, 22.486], [-12.412, 14.231, 22.486], [-14.714, 18.3, 22.486], [-15.001, 15.452, 22.486], [-17.303, 19.52, 22.486], [-17.59, 16.672, 22.486]]}, "notes_on_the_results": {"warnings": ["The ceramic's top, from which the height is taken, is at its highest C, and 0.41 Å above the bare face's. Of the atoms in its outer 1 Å, 4 of 6 C have risen by 0.15 to 0.41 Å. The rest have kept their heights within 0.1 Å.", "By PET-MAD's energies of known phases, these two would react, by 0.16 eV an atom. This is their contact before any new phase has grown."]}, "run_times": ["search of a film's placings with PET-MAD (116 atoms): 54 s on 16 vCPUs (AMD EPYC).", "r²SCAN+rVV10 relaxation of a slab, 5 runs (44 to 116 atoms): 96 to 724 s each on 16 vCPUs (Intel Xeon)."]}